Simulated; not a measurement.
{"material": "amorphous Be₀.₈Ti₀.₂O₁.₂ on monolayer MoS₂", "family": "amorphous insulators on monolayer channels", "design": {"channel": "MoS2", "host": "Be", "guest": "Ti", "share": 0.2, "nitrogen": 0}, "what": "one periodic stack of amorphous Be₀.₈Ti₀.₂O₁.₂ and monolayer MoS₂, with two interfaces", "formula": "Be56Mo12Ti14H8O88S24", "method": "A stack is periodic, with one perfect trigonal prismatic sheet of 12 formula units between the two faces of a film of the insulator. The film was melted and quenched alone by the learned potential PET-MAD, with every mass set to 25 u, and four hydrogens on each face, which extra anions balance (two H₂O in an oxide). Restraints kept it within 21 Å, the anions apart, and each hydrogen on an anion near its face. That potential, with D3's dispersion, laid the sheet on the film and set the stack's height. Then r²SCAN+rVV10 relaxed its atoms for up to about eight steps at Γ, and r²SCAN at one other k-point lined up the sheet and the film's middle by the potentials at their atoms. The insulator's edges are medians over 6 cells of the glass alone, which PET-MAD quenched and r²SCAN relaxed. They are from PBE0 with 1/ε∞ of exact exchange, in one snapshot of PET-MAD's zero-point and 300 K vibrations. The sheet is cut from the 2H crystal, as r²SCAN+rVV10 relaxes that. Its edges are the free sheet's in HSE06, each moved as spin–orbit coupling moves r²SCAN's. The code is our DFT code, but for the crystal, the spin–orbit shifts and the glass's ε∞, which are VASP's.", "check_against_measurements": {"summary": "This method failed its check, against 20 barriers for holes by photoemission on MoS₂ and WS₂ of one or more layers. A change of insulator was 1.31 eV off (root mean square), where 0.5 was allowed and predicting no change gives 1.28. The values were 1.0 eV off, and the worst, one each of TiO₂ and ZnO, 2.5 eV. Three changes of channel on silica were 0.95 eV off, against 0.57. Six conduction edges by internal photoemission were from 0.4 eV too low to 1.4 eV too high. These figures are from before hydrogen was tethered to the anions in the melt. The channel's gap, which the barrier for electrons subtracts, is unchecked, as are the density, the permittivity and the bonds.", "properties": {}}, "caveats": ["The barriers rest on the dipoles of the film's faces, which the potential and the assumed amount of hydrogen set, and the standard errors leave that out. The potential feels no long-range field, and nothing keeps a film unpolarised. So a stack's barriers are for the film's middle, between faces whose own can differ by 2 eV. An insulator that is grown on a sheet may meet it quite differently, and its screening of the sheet's gap isn't included.", "A stack has a gap if r²SCAN gives it over 0.3 eV at its one k-point. The others are averaged in, and the mean is unsound if they are the majority.", "By our own rule, a cell is partly crystallised if its cations' strongest Bragg peak is over half a perfect crystal's. Glassy ones have 0.15 to 0.4 of it, and some lie between.", "The hybrid's gaps of these glasses can miss those of real films by about 2 eV either way. Silica's is 9.9 eV against a measured 8.9 (Afanas'ev and Stesmans, 2000).", "The quick quench leaves defects in some films, such as molecules of water, or silicon with under four anions."], "this_stack": {"electron_barrier_ev": 1.716, "hole_barrier_ev": 2.319, "r2scan_gap_at_one_k_point_ev": 2.106}, "mean_of_all_stacks": {"electron_barrier_ev": 1.985, "hole_barrier_ev": 2.051, "percent_with_a_gap": 100.0}, "partly_crystallised": false, "strongest_bragg_peak_of_the_cations": 0.199, "closest_pair_across_without_hydrogen": {"atoms": "S–O", "angstrom": 2.88}, "hydrogens_on_no_anion": 0, "oxygens_with_two_or_more_hydrogens": 1, "quench_ps": 15.3, "structure_from_learned_potential": {"lattice_angstrom": [[11.0, 0.0, 0.0], [-5.5, 9.526, 0.0], [0.0, 0.0, 24.809]], "sites_fractional": [["Mo", 0.1641, 0.6315, 0.063], ["S", 0.8303, 0.2985, 0.0019], ["S", 0.8306, 0.2995, 0.1265], ["Mo", 0.3301, 0.9637, 0.0643], ["S", 0.9973, 0.6337, 0.0012], ["S", 0.9998, 0.6335, 0.1265], ["Mo", 0.1641, 0.1318, 0.0648], ["S", 0.8308, 0.7994, 0.0023], ["S", 0.8316, 0.8, 0.1275], ["Mo", 0.3306, 0.4649, 0.0643], ["S", 0.9975, 0.1313, 0.0019], ["S", 0.9977, 0.1323, 0.1273], ["Mo", 0.4967, 0.7979, 0.0638], ["S", 0.1645, 0.4642, 0.0011], ["S", 0.1644, 0.4663, 0.1266], ["Mo", 0.4966, 0.2978, 0.0649], ["S", 0.1639, 0.9658, 0.0018], ["S", 0.1646, 0.9656, 0.1275], ["Mo", 0.6639, 0.6329, 0.0652], ["S", 0.3308, 0.2979, 0.002], ["S", 0.3306, 0.2992, 0.1274], ["Mo", 0.8306, 0.9658, 0.0648], ["S", 0.4976, 0.6314, 0.0017], ["S", 0.4958, 0.6322, 0.1271], ["Mo", 0.6635, 0.131, 0.0646], ["S", 0.3313, 0.7988, 0.0006], ["S", 0.3289, 0.7947, 0.1253], ["Mo", 0.8322, 0.4667, 0.0643], ["S", 0.4977, 0.1319, 0.0026], ["S", 0.4969, 0.131, 0.1271], ["Mo", 0.9982, 0.7997, 0.0646], ["S", 0.6638, 0.4662, 0.0026], ["S", 0.6652, 0.4649, 0.1269], ["Mo", 0.9979, 0.2983, 0.0643], ["S", 0.6645, 0.9657, 0.0019], ["S", 0.6627, 0.9646, 0.1272], ["O", 0.9268, 0.1933, 0.6854], ["Be", 0.6825, 0.0519, 0.44], ["O", 0.1155, 0.5497, 0.2693], ["Be", 0.3487, 0.6652, 0.4776], ["Be", 0.258, 0.7287, 0.7437], ["Be", 0.295, 0.4085, 0.735], ["O", 0.3528, 0.2008, 0.8215], ["Be", 0.6334, 0.2319, 0.7748], ["O", 0.1702, 0.1023, 0.4066], ["Be", 0.7507, 0.3181, 0.464], ["O", 0.4125, 0.758, 0.7378], ["Be", 0.6284, 0.5959, 0.352], ["O", 0.9363, 0.7391, 0.737], ["O", 0.3538, 0.8118, 0.4816], ["Ti", 0.3796, 0.8486, 0.3962], ["O", 0.2888, 0.1148, 0.7208], ["Be", 0.6789, 0.8147, 0.6253], ["O", 0.2769, 0.2839, 0.539], ["O", 0.9138, 0.7299, 0.3838], ["Be", 0.1244, 0.5355, 0.4206], ["O", 0.2571, 0.5313, 0.5149], ["O", 0.9829, 0.6785, 0.6116], ["O", 0.102, 0.7838, 0.2747], ["O", 0.7551, 0.7989, 0.7663], ["Ti", 0.3847, 0.1513, 0.6557], ["O", 0.3542, 0.7047, 0.6341], ["O", 0.1476, 0.8513, 0.6798], ["Be", 0.6737, 0.4441, 0.3887], ["O", 0.6461, 0.5603, 0.4142], ["Be", 0.4549, 0.9913, 0.4952], ["Ti", 0.2076, 0.3538, 0.4866], ["O", 0.4688, 0.5659, 0.3472], ["O", 0.842, 0.4795, 0.6701], ["Be", 0.9652, 0.0123, 0.652], ["O", 0.1684, 0.2708, 0.753], ["O", 0.1256, 0.9529, 0.808], ["O", 0.2424, 0.433, 0.2878], ["O", 0.3238, 0.021, 0.4934], ["Be", 0.8992, 0.9939, 0.5714], ["O", 0.9571, 0.12, 0.4585], ["O", 0.7693, 0.8296, 0.429], ["Be", 0.4327, 0.6415, 0.3962], ["Be", 0.1062, 0.9201, 0.2917], ["Be", 0.2276, 0.8549, 0.4795], ["Ti", 0.851, 0.4888, 0.5931], ["O", 0.6705, 0.4844, 0.3291], ["Be", 0.108, 0.7292, 0.5668], ["O", 0.4385, 0.9911, 0.6664], ["O", 0.2484, 0.0651, 0.6003], ["Ti", 0.6865, 0.464, 0.2565], ["O", 0.3553, 0.8621, 0.3263], ["O", 0.8366, 0.9016, 0.6249], ["Be", 0.0258, 0.6241, 0.2625], ["Be", 0.9435, 0.5632, 0.4881], ["Be", 0.3544, 0.4266, 0.3201], ["O", 0.0955, 0.4439, 0.6179], ["Be", 0.5098, 0.3019, 0.8391], ["O", 0.4209, 0.3967, 0.7499], ["Ti", 0.3114, 0.0158, 0.8218], ["Be", 0.6542, 0.9696, 0.5443], ["O", 0.311, 0.5096, 0.6889], ["Be", 0.7827, 0.1392, 0.7153], ["O", 0.7368, 0.2428, 0.7306], ["Be", 0.2651, 0.0391, 0.4275], ["Be", 0.1102, 0.479, 0.5514], ["O", 0.5909, 0.8209, 0.5771], ["O", 0.0354, 0.5692, 0.5407], ["O", 0.427, 0.7069, 0.272], ["Be", 0.273, 0.5827, 0.2719], ["O", 0.675, 0.9832, 0.7302], ["Be", 0.0455, 0.7296, 0.4044], ["Be", 0.6302, 0.7919, 0.4618], ["Ti", 0.4825, 0.9552, 0.7352], ["Ti", 0.9479, 0.2509, 0.6087], ["O", 0.5319, 0.8034, 0.3754], ["Be", 0.2032, 0.5572, 0.661], ["O", 0.0463, 0.1309, 0.6071], ["O", 0.4026, 0.1558, 0.3958], ["Be", 0.8554, 0.9595, 0.4719], ["O", 0.3575, 0.2945, 0.3329], ["O", 0.7942, 0.4267, 0.5088], ["O", 0.577, 0.1465, 0.3358], ["O", 0.7053, 0.5176, 0.5818], ["O", 0.0269, 0.5942, 0.4331], ["O", 0.2643, 0.8425, 0.581], ["O", 0.3369, 0.2993, 0.6361], ["O", 0.4542, 0.5402, 0.5975], ["Be", 0.3646, 0.4492, 0.644], ["O", 0.0086, 0.0217, 0.7109], ["O", 0.6248, 0.9746, 0.2798], ["O", 0.678, 0.9392, 0.482], ["Be", 0.2982, 0.2364, 0.7662], ["O", 0.0983, 0.8281, 0.5196], ["O", 0.0023, 0.9485, 0.3207], ["Ti", 0.4866, 0.3897, 0.5705], ["Be", 0.2096, 0.1865, 0.5922], ["O", 0.7845, 0.2788, 0.6025], ["O", 0.0412, 0.2006, 0.3434], ["O", 0.2879, 0.8697, 0.7683], ["O", 0.7491, 0.0458, 0.3772], ["Be", 0.2457, 0.9646, 0.5539], ["Be", 0.0781, 0.0821, 0.3576], ["O", 0.8248, 0.0867, 0.5591], ["O", 0.5449, 0.2942, 0.8969], ["O", 0.6176, 0.3571, 0.7916], ["Be", 0.0419, 0.1761, 0.7201], ["O", 0.2688, 0.0305, 0.287], ["Ti", 0.0412, 0.3538, 0.2949], ["O", 0.3759, 0.9015, 0.2299], ["Be", 0.7182, 0.3383, 0.6896], ["Be", 0.3186, 0.2438, 0.396], ["O", 0.9277, 0.3489, 0.349], ["O", 0.5267, 0.0268, 0.431], ["Be", 0.6752, 0.8427, 0.7238], ["O", 0.554, 0.4561, 0.5038], ["Be", 0.951, 0.8074, 0.5139], ["Be", 0.8779, 0.8117, 0.342], ["O", 0.0267, 0.3142, 0.5341], ["O", 0.5973, 0.7421, 0.6779], ["O", 0.5371, 0.2799, 0.2513], ["O", 0.6658, 0.3214, 0.4174], ["Be", 0.5056, 0.5044, 0.4529], ["Be", 0.6645, 0.0752, 0.3296], ["Ti", 0.1031, 0.9297, 0.7349], ["O", 0.0924, 0.3838, 0.4314], ["O", 0.5135, 0.0816, 0.7898], ["O", 0.5206, 0.2446, 0.5871], ["Ti", 0.0033, 0.6671, 0.6865], ["O", 0.8679, 0.5304, 0.2463], ["O", 0.5677, 0.0517, 0.5428], ["O", 0.714, 0.765, 0.3308], ["O", 0.9281, 0.2411, 0.2421], ["Be", 0.8969, 0.1853, 0.5043], ["Be", 0.3542, 0.8504, 0.6267], ["O", 0.2862, 0.6384, 0.4074], ["O", 0.4898, 0.6505, 0.4591], ["O", 0.6225, 0.5799, 0.2336], ["O", 0.1394, 0.6149, 0.708], ["O", 0.5609, 0.304, 0.6891], ["O", 0.3459, 0.3792, 0.4361], ["Be", 0.7988, 0.6953, 0.4298], ["O", 0.9083, 0.915, 0.5219], ["Be", 0.4357, 0.6836, 0.6875], ["Be", 0.7041, 0.8747, 0.3751], ["O", 0.3375, 0.9776, 0.8897], ["Be", 0.5424, 0.3733, 0.7416], ["O", 0.2031, 0.8609, 0.4137], ["Be", 0.4593, 0.8617, 0.2713], ["Be", 0.7189, 0.5224, 0.5153], ["Ti", 0.4313, 0.1825, 0.3096], ["Be", 0.5319, 0.7151, 0.3162], ["O", 0.8478, 0.6623, 0.4876], ["Be", 0.5499, 0.1689, 0.3984], ["Ti", 0.9414, 0.2248, 0.3981], ["Be", 0.2691, 0.8838, 0.2769], ["Be", 0.4567, 0.6851, 0.5925], ["Be", 0.6244, 0.1868, 0.5753], ["O", 0.7961, 0.2082, 0.462], ["H", 0.4204, 0.9878, 0.21], ["H", 0.6955, 0.982, 0.2553], ["H", 0.8931, 0.2746, 0.2133], ["H", 0.6819, 0.673, 0.2197], ["H", 0.8078, 0.8643, 0.7944], ["H", 0.408, 0.0607, 0.9086], ["H", 0.8198, 0.761, 0.7526], ["H", 0.6426, 0.3438, 0.9055]]}, "structure_after_r2scan": {"lattice_angstrom": [[11.0, 0.0, 0.0], [-5.5, 9.526, 0.0], [0.0, 0.0, 24.809]], "sites_fractional": [["Mo", 0.1687, 0.6057, 0.0631], ["S", 0.8351, 0.2735, 0.0016], ["S", 0.8355, 0.2738, 0.1267], ["Mo", 0.3348, 0.9386, 0.0643], ["S", 0.0012, 0.6071, 0.0012], ["S", 0.0047, 0.6072, 0.1271], ["Mo", 0.1692, 0.1065, 0.0648], ["S", 0.8355, 0.7734, 0.0021], ["S", 0.8359, 0.7741, 0.1279], ["Mo", 0.3354, 0.4392, 0.064], ["S", 0.0026, 0.1061, 0.0016], ["S", 0.0026, 0.107, 0.1276], ["Mo", 0.5017, 0.7727, 0.0634], ["S", 0.1686, 0.4382, 0.0008], ["S", 0.1691, 0.4401, 0.1269], ["Mo", 0.5021, 0.2735, 0.065], ["S", 0.1683, 0.9396, 0.0017], ["S", 0.1694, 0.9398, 0.1279], ["Mo", 0.6686, 0.607, 0.0651], ["S", 0.3361, 0.2722, 0.0015], ["S", 0.3354, 0.2738, 0.1278], ["Mo", 0.8358, 0.9404, 0.0647], ["S", 0.5027, 0.6058, 0.0011], ["S", 0.5001, 0.6068, 0.1268], ["Mo", 0.6685, 0.1061, 0.0646], ["S", 0.3353, 0.7735, 0.0003], ["S", 0.3342, 0.7695, 0.1258], ["Mo", 0.8361, 0.4411, 0.0647], ["S", 0.5022, 0.1067, 0.0024], ["S", 0.5016, 0.1059, 0.1273], ["Mo", 0.0026, 0.7735, 0.0649], ["S", 0.669, 0.4409, 0.0025], ["S", 0.6696, 0.4403, 0.128], ["Mo", 0.0025, 0.2729, 0.0643], ["S", 0.6698, 0.9408, 0.0013], ["S", 0.6675, 0.9386, 0.1275], ["O", 0.9262, 0.2009, 0.6852], ["Be", 0.682, 0.0586, 0.4397], ["O", 0.116, 0.5564, 0.2696], ["Be", 0.3474, 0.67, 0.4781], ["Be", 0.2591, 0.7341, 0.7441], ["Be", 0.2951, 0.4165, 0.7353], ["O", 0.3522, 0.2076, 0.8206], ["Be", 0.6342, 0.2399, 0.7745], ["O", 0.1687, 0.1072, 0.4071], ["Be", 0.7492, 0.3239, 0.464], ["O", 0.4131, 0.7635, 0.7381], ["Be", 0.6265, 0.6004, 0.3519], ["O", 0.9326, 0.7448, 0.7374], ["O", 0.3533, 0.817, 0.4812], ["Ti", 0.3793, 0.8536, 0.3958], ["O", 0.2857, 0.1206, 0.721], ["Be", 0.6797, 0.8198, 0.6249], ["O", 0.2735, 0.29, 0.539], ["O", 0.9125, 0.7355, 0.384], ["Be", 0.1237, 0.5417, 0.4205], ["O", 0.2545, 0.5364, 0.5144], ["O", 0.9826, 0.6858, 0.6118], ["O", 0.098, 0.7883, 0.2748], ["O", 0.7462, 0.8003, 0.7679], ["Ti", 0.3823, 0.1571, 0.6563], ["O", 0.3551, 0.7125, 0.6341], ["O", 0.1454, 0.8591, 0.681], ["Be", 0.6716, 0.4487, 0.3887], ["O", 0.6449, 0.5655, 0.4141], ["Be", 0.4546, 0.9977, 0.4952], ["Ti", 0.2053, 0.3565, 0.4862], ["O", 0.467, 0.571, 0.3473], ["O", 0.8414, 0.4862, 0.67], ["Be", 0.9636, 0.02, 0.6523], ["O", 0.1684, 0.2784, 0.7531], ["O", 0.1248, 0.9563, 0.8083], ["O", 0.2419, 0.4377, 0.2875], ["O", 0.3232, 0.0261, 0.4936], ["Be", 0.8991, 0.0008, 0.5713], ["O", 0.9577, 0.1281, 0.4587], ["O", 0.7685, 0.8357, 0.4291], ["Be", 0.4314, 0.6472, 0.3963], ["Be", 0.1042, 0.9264, 0.2912], ["Be", 0.2267, 0.8604, 0.4794], ["Ti", 0.852, 0.4956, 0.5932], ["O", 0.6647, 0.4858, 0.3289], ["Be", 0.107, 0.7363, 0.5668], ["O", 0.4357, 0.9964, 0.6668], ["O", 0.2468, 0.0712, 0.6006], ["Ti", 0.6859, 0.4667, 0.2564], ["O", 0.3528, 0.867, 0.3262], ["O", 0.8374, 0.9075, 0.6247], ["Be", 0.0244, 0.6288, 0.2629], ["Be", 0.9426, 0.5699, 0.4881], ["Be", 0.3529, 0.4311, 0.3205], ["O", 0.0944, 0.4513, 0.6178], ["Be", 0.5092, 0.3046, 0.8388], ["O", 0.421, 0.4038, 0.7493], ["Ti", 0.3121, 0.0223, 0.8214], ["Be", 0.6537, 0.9757, 0.5443], ["O", 0.31, 0.5158, 0.6886], ["Be", 0.7819, 0.1457, 0.7149], ["O", 0.7361, 0.2496, 0.7302], ["Be", 0.2637, 0.0439, 0.4273], ["Be", 0.1096, 0.4854, 0.5509], ["O", 0.5917, 0.8267, 0.5767], ["O", 0.0336, 0.5753, 0.5408], ["O", 0.4266, 0.7119, 0.2719], ["Be", 0.2729, 0.5873, 0.2716], ["O", 0.6737, 0.9896, 0.7296], ["Be", 0.0446, 0.7359, 0.4044], ["Be", 0.63, 0.7979, 0.4625], ["Ti", 0.4814, 0.9616, 0.7357], ["Ti", 0.9475, 0.2578, 0.6083], ["O", 0.5305, 0.8089, 0.3754], ["Be", 0.2017, 0.5635, 0.6613], ["O", 0.0462, 0.1389, 0.6076], ["O", 0.401, 0.1599, 0.3954], ["Be", 0.856, 0.967, 0.4716], ["O", 0.3546, 0.2986, 0.333], ["O", 0.7929, 0.4326, 0.5089], ["O", 0.5766, 0.1517, 0.3358], ["O", 0.7046, 0.524, 0.5822], ["O", 0.0253, 0.5998, 0.433], ["O", 0.2626, 0.8488, 0.5816], ["O", 0.3369, 0.3062, 0.636], ["O", 0.453, 0.5466, 0.5972], ["Be", 0.363, 0.4553, 0.6437], ["O", 0.0039, 0.0286, 0.7117], ["O", 0.6228, 0.9805, 0.2789], ["O", 0.678, 0.9463, 0.4818], ["Be", 0.2981, 0.2435, 0.7656], ["O", 0.0969, 0.833, 0.5192], ["O", 0.0008, 0.955, 0.3208], ["Ti", 0.4903, 0.399, 0.5713], ["Be", 0.2093, 0.1934, 0.5923], ["O", 0.7825, 0.285, 0.6027], ["O", 0.0428, 0.2084, 0.3439], ["O", 0.2905, 0.8747, 0.7693], ["O", 0.7484, 0.0513, 0.3768], ["Be", 0.2458, 0.9717, 0.5541], ["Be", 0.0784, 0.0885, 0.3576], ["O", 0.824, 0.0928, 0.5592], ["O", 0.5411, 0.2809, 0.8954], ["O", 0.6178, 0.3643, 0.7918], ["Be", 0.0403, 0.1841, 0.7207], ["O", 0.2671, 0.0355, 0.2865], ["Ti", 0.0414, 0.3613, 0.2941], ["O", 0.3701, 0.9017, 0.2293], ["Be", 0.7176, 0.3446, 0.6889], ["Be", 0.3175, 0.2486, 0.3957], ["O", 0.927, 0.3548, 0.3484], ["O", 0.5257, 0.0322, 0.4309], ["Be", 0.6718, 0.8482, 0.7243], ["O", 0.5533, 0.4618, 0.504], ["Be", 0.9495, 0.8127, 0.5144], ["Be", 0.8769, 0.8171, 0.3418], ["O", 0.0241, 0.3202, 0.5344], ["O", 0.5975, 0.7484, 0.6777], ["O", 0.535, 0.283, 0.2508], ["O", 0.6637, 0.3263, 0.4174], ["Be", 0.5039, 0.5096, 0.4531], ["Be", 0.664, 0.0802, 0.3292], ["Ti", 0.0958, 0.9344, 0.7358], ["O", 0.0906, 0.3903, 0.4316], ["O", 0.5138, 0.0902, 0.7895], ["O", 0.5193, 0.2501, 0.5872], ["Ti", 0.0029, 0.675, 0.6869], ["O", 0.8669, 0.5306, 0.2475], ["O", 0.5667, 0.0575, 0.543], ["O", 0.7123, 0.7698, 0.3307], ["O", 0.9285, 0.2419, 0.2428], ["Be", 0.8955, 0.1917, 0.504], ["Be", 0.3541, 0.8571, 0.6268], ["O", 0.2845, 0.6437, 0.4066], ["O", 0.489, 0.6567, 0.4591], ["O", 0.6298, 0.588, 0.2325], ["O", 0.1397, 0.623, 0.7081], ["O", 0.5595, 0.3089, 0.6895], ["O", 0.3447, 0.3843, 0.436], ["Be", 0.7978, 0.7013, 0.4299], ["O", 0.9092, 0.9228, 0.5216], ["Be", 0.4357, 0.6904, 0.6874], ["Be", 0.7032, 0.8806, 0.3752], ["O", 0.3432, 0.9925, 0.8897], ["Be", 0.5427, 0.3806, 0.7418], ["O", 0.2019, 0.8667, 0.414], ["Be", 0.4579, 0.8663, 0.2702], ["Be", 0.7179, 0.5277, 0.5155], ["Ti", 0.4308, 0.1878, 0.3095], ["Be", 0.5308, 0.7197, 0.3161], ["O", 0.8459, 0.6678, 0.4879], ["Be", 0.5485, 0.1736, 0.3981], ["Ti", 0.9419, 0.2326, 0.3977], ["Be", 0.2658, 0.8878, 0.2768], ["Be", 0.4566, 0.6921, 0.5926], ["Be", 0.6231, 0.1928, 0.5755], ["O", 0.7954, 0.2147, 0.4617], ["H", 0.4143, 0.9894, 0.21], ["H", 0.694, 0.9843, 0.2554], ["H", 0.8912, 0.2689, 0.2125], ["H", 0.6921, 0.6807, 0.2187], ["H", 0.7913, 0.8593, 0.7987], ["H", 0.4179, 0.0833, 0.9039], ["H", 0.8124, 0.7649, 0.7548], ["H", 0.6382, 0.3255, 0.9054]]}, "definitions": "The barrier for holes is the channel's valence edge less the insulator's, and that for electrons is the insulator's conduction edge less the channel's. By our own rule, the glass's valence edge passes over one filled level for every 20 anions, which in oxides usually puts it 0.2 to 0.7 eV under the highest, and with nitrogen can put it further. Its conduction edge passes over up to as many empty levels that are spread over fewer than ten atoms.", "run_times": ["r²SCAN and HSE06 on the channel in our DFT code, 2 runs (3 to 12 atoms): 8 to 30 s each on 16 vCPUs (AMD EPYC, Intel Xeon).", "melt, quench and vibrations of the glass with PET-MAD, 6 runs (132 atoms): 2,782 to 10,249 s each on 4 vCPUs (AMD EPYC).", "r²SCAN relaxation of the glass in our DFT code, 6 runs (132 atoms): 163 to 365 s each on 16 vCPUs (AMD EPYC, Intel Xeon).", "levels of the glass in our DFT code, once with HSE06 and twice with dielectric-dependent PBE0, 6 runs (132 atoms): 193 to 381 s each on 16 vCPUs (AMD EPYC).", "melt and quench of the film with PET-MAD, 16 runs (166 atoms): 1,348 to 3,224 s each on 4 vCPUs (AMD EPYC, Intel Xeon).", "relaxation of the sheet on the film with PET-MAD and D3, 16 runs (202 atoms): 436 to 1,002 s each on 4 vCPUs (AMD EPYC, Intel Xeon).", "r²SCAN+rVV10 relaxation of the stack in our DFT code, 16 runs (202 atoms): 57 to 118 s each on 16 vCPUs (AMD EPYC, Intel Xeon)."]}